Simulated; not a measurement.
{"material": "amorphous SiO₂/largely crystalline HfO₂ with an oxide layer of Be, at 10.9×10¹⁴ cations/cm²", "family": "thinner and thicker dipole layers between amorphous silica and largely crystalline hafnia", "design": {"dopant": "Be", "codopant": null, "share": 50, "cations": 12}, "added_cations_1e14_per_cm2": {"Be": 10.88}, "method": "Learned potentials made this structure. NEP89 quenched the two films, and PET-MAD relaxed them, and then, with every mass set to 25 u, melted the middle of the stack at 5000 K, held it at 3200 K for 4.5 ps, cooled it to 1400 K in 9 ps and then to 100 K, and relaxed it. r²SCAN at 500 eV (PAW, Γ point, dipole correction) then relaxed it for up to 12 steps, towards 0.12 eV/Å. Atoms tagged 0 stayed where the potentials put them, and those tagged 2 moved as one body. The undoped stacks' and crystalline oxides' values were calculated beforehand in the DFT code, with the same PAW files. A threshold shift is the vacuum step of a blank, which is the same stack with a layer of HfO₂, less this stack's. The blank's layer has as many cations as this one. What HSE06 adds to the blank is taken from a blank with eight. No cell was tested for whether bonds still join the silica to the hafnia.", "check_against_measurements": "At this dose the method failed its check. With La, Al and Y, mean shifts from the blank were 0.37 V off, where predicting no shift gives 0.29, though the three came out in the measured order. From the stack with no layer, which wasn't the check's zero, they were 0.20 V off. The measured values were interpolated or scaled from other doses, and the other elements and quantities are unchecked at this one. No measured shift was compared for Be.", "limits": "There is no silicon channel, gate metal or fixed charge, and the layer was put at the interface by hand. The potentials have no explicit long-range electrostatics. PET-MAD's energies favour large dipoles more than r²SCAN's do, so it probably exaggerates differences between layers. The slab's free faces can set its gap. The melt's height is fixed by an assumed volume for each oxide, which the added thickness mostly repeats.", "note": "This is one small glass. Its step scatters from glass to glass by 0.6 to 1.2 V, depending on the layer, so only the mean of many is a prediction. A state's shares are as the DFT code divides it among the atoms, and another division would give other shares.", "zero_of_the_shifts": "The blank only adds HfO₂ to HfO₂, which should shift nothing, yet its vacuum step lies 0.41 ± 0.05 V from that of the stack with no layer, for an unknown cause. So the zero of these shifts is unsure by about that much, and those from the blank were mostly more negative than the measured ones. This layer's mean shift is negative from the blank and positive from the stack with no layer, so the calculation doesn't show which way it moves a threshold.", "threshold_shift_of_all_cells_V": {"mean": -0.054, "standard_error": 0.084, "cells": 128, "mean_from_the_stack_with_no_layer": 0.356}, "r2SCAN": {"vacuum_step_hafnia_less_silica_eV": -1.545, "slab_gap_eV": 3.948, "highest_filled_state_shares": {"O": 0.94, "Si": 0.01, "Hf": 0.02, "Be": 0.03}, "lowest_empty_state_shares": {"O": 0.4, "Si": 0.0, "Hf": 0.6, "Be": 0.0}, "threshold_shift_V": -0.111, "largest_force_left_eV_per_angstrom": 0.083, "dopants": {"Be": {"effective_coordination_number": 3.15, "oxygen_bond_angstrom": 1.594, "share_of_its_oxygens_on_Si": 0.27, "share_of_its_oxygens_on_Hf": 0.73}}, "Si_O_Si_bridges": 41, "oxygens_on_one_Si": 14, "O_O_bonds": 0}, "structure_from_the_learned_potentials": {"cell_angstrom": [10.5, 10.5, 28.0], "elements": "O O O O O O O O Si O Si O O O Si O Si O O Si O Si O O Si Si Si O O O Si O O O Si O Si O O O Si O O O O O O O O Si Si Si Si O Si O O O O Si O O Si O Si O Si O O O Si Si Hf O O Hf Hf O O O O Hf O O O O O Hf O Hf O O O O Hf O O Hf O Hf O Hf O O O O O O Hf O O O O Hf Hf Hf O Hf O O Hf O O O Hf O Hf O O O Hf Hf O O Hf O Hf O O O Hf O Hf O O O Be O Be Be Be Be Be O O Be Be O O O Be O Be O O Be Be O", "tags": "001010101101101100101000000111100101010101101000101000101111001110101011212122221212212111121121211212122211222212112122112122122122112111121211111111111111111111111111", "positions_angstrom": [[5.346, 7.885, 5.44], [6.791, 5.822, 5.841], [8.533, 0.524, 15.729], [0.037, 2.566, 6.656], [6.613, 3.994, 12.293], [3.437, 4.273, 8.075], [8.754, 5.493, 12.024], [1.665, 0.792, 5.688], [3.686, 8.947, 11.14], [6.096, 0.73, 10.123], [1.586, 2.216, 6.45], [7.309, 5.045, 9.897], [0.532, 9.676, 9.973], [2.336, 8.826, 7.186], [7.155, 10.295, 9.328], [10.276, 0.515, 12.065], [7.77, 0.373, 6.288], [4.191, 5.452, 5.816], [3.337, 1.473, 14.634], [1.474, 7.513, 7.663], [5.074, 5.167, 14.076], [8.383, 5.905, 6.11], [7.542, 0.557, 7.884], [5.347, 9.317, 7.636], [9.937, 8.491, 5.9], [5.214, 8.133, 8.751], [2.143, 9.734, 5.825], [9.011, 2.293, 13.647], [4.408, 8.658, 12.553], [4.107, 8.015, 9.892], [10.0, 0.336, 10.471], [5.153, 6.782, 7.836], [8.458, 3.424, 7.975], [1.759, 3.484, 9.853], [2.932, 2.97, 8.89], [3.643, 10.466, 10.672], [5.375, 6.476, 6.238], [0.251, 3.074, 11.896], [8.534, 5.994, 7.735], [2.175, 8.408, 11.609], [9.028, 3.075, 6.477], [6.569, 9.519, 16.82], [9.882, 4.501, 9.72], [8.937, 9.77, 5.989], [10.213, 7.548, 11.366], [9.098, 7.178, 5.363], [3.725, 9.862, 5.384], [1.899, 6.135, 6.883], [8.524, 10.297, 10.177], [8.52, 4.809, 8.845], [6.268, 4.044, 13.878], [2.922, 4.879, 6.644], [5.168, 9.394, 6.008], [10.449, 7.977, 7.354], [9.993, 8.077, 17.468], [0.84, 8.941, 5.121], [6.617, 8.713, 9.463], [10.244, 1.767, 9.731], [6.297, 6.534, 11.933], [0.237, 3.234, 10.292], [6.382, 10.398, 5.575], [2.355, 1.893, 7.836], [0.897, 8.202, 10.524], [4.134, 2.373, 9.759], [10.37, 1.894, 12.938], [8.192, 1.866, 5.78], [4.698, 1.235, 10.758], [2.261, 3.598, 5.852], [1.495, 7.342, 9.28], [8.988, 4.465, 5.625], [10.047, 6.349, 12.497], [7.25, 5.29, 11.51], [3.882, 2.466, 22.454], [1.244, 0.802, 19.04], [2.593, 4.219, 22.824], [5.337, 7.116, 13.551], [1.217, 4.218, 21.354], [0.094, 9.468, 21.058], [7.874, 5.961, 20.863], [7.869, 9.463, 20.863], [4.221, 7.693, 15.694], [3.879, 9.466, 22.455], [9.083, 0.519, 18.998], [5.348, 5.967, 21.056], [5.033, 7.716, 22.875], [7.12, 2.616, 16.932], [2.62, 9.466, 20.871], [8.668, 2.441, 15.576], [2.46, 4.259, 14.552], [0.298, 4.247, 17.384], [9.768, 4.337, 15.732], [7.838, 7.715, 22.816], [4.007, 4.018, 18.968], [6.806, 7.295, 14.826], [1.216, 7.719, 21.356], [4.501, 6.164, 17.839], [2.588, 0.716, 22.826], [2.452, 9.497, 18.583], [1.891, 7.617, 19.238], [3.884, 5.966, 22.452], [9.931, 6.387, 17.371], [6.468, 4.218, 21.349], [4.998, 4.233, 16.555], [10.279, 7.719, 22.879], [5.035, 4.217, 22.876], [2.59, 7.719, 22.827], [2.012, 2.673, 16.744], [6.663, 4.328, 19.108], [9.127, 9.466, 22.447], [2.624, 5.97, 20.87], [0.097, 2.469, 21.058], [5.343, 9.468, 21.059], [3.705, 0.694, 19.096], [9.129, 2.467, 22.448], [5.328, 0.165, 17.991], [3.66, 5.498, 15.721], [5.03, 0.718, 22.878], [2.842, 2.45, 18.669], [7.837, 0.719, 22.812], [10.277, 0.717, 22.876], [2.816, 5.812, 18.835], [9.222, 4.279, 18.764], [7.84, 4.22, 22.825], [5.72, 2.644, 14.541], [6.46, 0.718, 21.346], [7.871, 2.475, 20.864], [5.816, 7.655, 17.26], [0.1, 5.969, 21.063], [10.282, 4.216, 22.878], [2.442, 9.4, 14.229], [1.214, 0.718, 21.354], [9.129, 5.965, 22.45], [9.219, 8.194, 18.926], [2.021, 5.51, 16.984], [6.463, 7.718, 21.346], [6.638, 7.489, 19.188], [8.525, 6.206, 15.417], [9.656, 6.899, 13.967], [3.167, 10.16, 16.606], [2.622, 2.464, 20.872], [8.161, 6.068, 18.825], [5.345, 2.468, 21.058], [8.042, 2.493, 18.732], [1.465, 4.148, 19.193], [1.073, 1.644, 14.062], [4.643, 1.743, 16.919], [2.666, 8.17, 13.262], [6.57, 0.995, 19.236], [3.233, 9.0, 15.542], [2.119, 2.761, 15.008], [4.6, 1.868, 13.74], [10.356, 1.028, 18.338], [8.038, 9.689, 16.151], [9.861, 2.277, 17.443], [4.723, 1.67, 12.28], [8.808, 9.596, 19.554], [5.633, 2.837, 16.256], [7.233, 6.147, 17.086], [7.546, 4.467, 14.755], [8.909, 8.362, 16.281], [3.476, 1.113, 16.136], [0.93, 5.576, 12.562], [5.271, 4.577, 18.154], [4.437, 8.84, 18.345], [0.8, 8.993, 17.38], [2.08, 5.393, 13.478], [2.168, 0.459, 14.155], [3.035, 6.677, 13.729]]}, "structure_after_r2SCAN": {"cell_angstrom": [10.5, 10.5, 28.0], "elements": "O O O O O O O O Si O Si O O O Si O Si O O Si O Si O O Si Si Si O O O Si O O O Si O Si O O O Si O O O O O O O O Si Si Si Si O Si O O O O Si O O Si O Si O Si O O O Si Si Hf O O Hf Hf O O O O Hf O O O O O Hf O Hf O O O O Hf O O Hf O Hf O Hf O O O O O O Hf O O O O Hf Hf Hf O Hf O O Hf O O O Hf O Hf O O O Hf Hf O O Hf O Hf O O O Hf O Hf O O O Be O Be Be Be Be Be O O Be Be O O O Be O Be O O Be Be O", "tags": "001010101101101100101000000111100101010101101000101000101111001110101011212122221212212111121121211212122211222212112122112122122122112111121211111111111111111111111111", "positions_angstrom": [[5.346, 7.885, 5.44], [6.791, 5.822, 5.841], [8.455, 0.704, 15.672], [0.037, 2.566, 6.656], [6.516, 4.089, 12.215], [3.437, 4.273, 8.075], [8.692, 5.554, 12.0], [1.665, 0.792, 5.688], [3.61, 9.022, 11.071], [6.056, 0.695, 10.09], [1.586, 2.216, 6.45], [7.289, 5.064, 9.856], [0.494, 9.73, 9.906], [2.336, 8.826, 7.186], [7.141, 10.282, 9.314], [10.242, 0.559, 12.042], [7.77, 0.373, 6.288], [4.191, 5.452, 5.816], [3.24, 1.624, 14.523], [1.474, 7.513, 7.663], [4.997, 5.328, 13.965], [8.383, 5.905, 6.11], [7.542, 0.557, 7.884], [5.347, 9.317, 7.636], [9.937, 8.491, 5.9], [5.214, 8.133, 8.751], [2.143, 9.734, 5.825], [8.89, 2.376, 13.53], [4.344, 8.788, 12.48], [4.073, 8.062, 9.861], [9.966, 0.373, 10.446], [5.153, 6.782, 7.836], [8.458, 3.424, 7.975], [1.758, 3.475, 9.856], [2.932, 2.97, 8.89], [3.561, 10.531, 10.577], [5.375, 6.476, 6.238], [0.223, 3.119, 11.877], [8.534, 5.994, 7.735], [2.105, 8.487, 11.553], [9.028, 3.075, 6.477], [6.461, 9.709, 16.682], [9.886, 4.535, 9.708], [8.937, 9.77, 5.989], [10.121, 7.62, 11.273], [9.098, 7.178, 5.363], [3.725, 9.862, 5.384], [1.899, 6.135, 6.883], [8.49, 10.321, 10.19], [8.52, 4.809, 8.845], [6.172, 4.189, 13.792], [2.922, 4.879, 6.644], [5.168, 9.394, 6.008], [10.449, 7.977, 7.354], [9.9, 8.281, 17.327], [0.84, 8.941, 5.121], [6.623, 8.693, 9.454], [10.206, 1.807, 9.717], [6.255, 6.635, 11.825], [0.228, 3.261, 10.276], [6.382, 10.398, 5.575], [2.355, 1.893, 7.836], [0.838, 8.256, 10.468], [4.16, 2.418, 9.743], [10.282, 1.95, 12.899], [8.192, 1.866, 5.78], [4.675, 1.243, 10.715], [2.261, 3.598, 5.852], [1.477, 7.356, 9.277], [8.988, 4.465, 5.625], [9.994, 6.428, 12.412], [7.196, 5.368, 11.448], [3.766, 2.678, 22.314], [1.138, 1.017, 18.91], [2.478, 4.431, 22.684], [5.306, 7.261, 13.428], [1.101, 4.43, 21.214], [-0.021, 9.68, 20.918], [7.759, 6.173, 20.724], [7.753, 9.675, 20.723], [4.176, 7.88, 15.557], [3.763, 9.678, 22.315], [8.981, 0.712, 18.871], [5.232, 6.179, 20.916], [4.917, 7.928, 22.735], [7.021, 2.802, 16.809], [2.505, 9.678, 20.732], [8.581, 2.61, 15.461], [2.383, 4.391, 14.437], [0.198, 4.445, 17.258], [9.694, 4.505, 15.594], [7.723, 7.926, 22.676], [3.897, 4.227, 18.842], [6.788, 7.452, 14.652], [1.1, 7.931, 21.216], [4.403, 6.362, 17.712], [2.472, 0.928, 22.686], [2.35, 9.697, 18.462], [1.784, 7.82, 19.099], [3.769, 6.178, 22.312], [9.853, 6.587, 17.237], [6.352, 4.429, 21.209], [4.904, 4.423, 16.434], [10.164, 7.93, 22.739], [4.919, 4.428, 22.737], [2.475, 7.931, 22.688], [1.93, 2.84, 16.62], [6.541, 4.528, 18.978], [9.012, 9.678, 22.307], [2.509, 6.182, 20.731], [-0.019, 2.68, 20.918], [5.228, 9.68, 20.919], [3.61, 0.886, 18.985], [9.014, 2.679, 22.308], [5.22, 0.356, 17.859], [3.557, 5.682, 15.589], [4.915, 0.929, 22.739], [2.753, 2.64, 18.549], [7.722, 0.931, 22.672], [10.162, 0.929, 22.736], [2.712, 6.014, 18.699], [9.107, 4.493, 18.626], [7.725, 4.431, 22.685], [5.617, 2.796, 14.458], [6.345, 0.93, 21.207], [7.755, 2.687, 20.724], [5.723, 7.845, 17.16], [-0.016, 6.181, 20.923], [10.166, 4.427, 22.738], [2.358, 9.537, 14.14], [1.098, 0.93, 21.214], [9.013, 6.177, 22.31], [9.114, 8.395, 18.784], [1.927, 5.697, 16.849], [6.348, 7.93, 21.206], [6.542, 7.707, 19.058], [8.456, 6.372, 15.29], [9.66, 7.019, 13.88], [3.105, 10.346, 16.482], [2.507, 2.676, 20.732], [8.084, 6.289, 18.693], [5.229, 2.68, 20.918], [7.938, 2.692, 18.604], [1.357, 4.361, 19.057], [0.942, 1.744, 14.064], [4.531, 1.95, 16.818], [2.577, 8.292, 13.203], [6.457, 1.195, 19.099], [3.19, 9.175, 15.426], [2.02, 2.92, 14.921], [4.528, 1.973, 13.664], [10.25, 1.217, 18.203], [7.933, 9.865, 16.039], [9.768, 2.478, 17.332], [4.722, 1.653, 12.24], [8.684, 9.796, 19.412], [5.532, 3.027, 16.155], [7.153, 6.353, 16.962], [7.454, 4.61, 14.66], [8.812, 8.549, 16.145], [3.377, 1.309, 16.03], [0.88, 5.656, 12.416], [5.164, 4.777, 18.029], [4.327, 9.028, 18.226], [0.696, 9.217, 17.252], [2.006, 5.514, 13.372], [2.064, 0.585, 14.107], [2.92, 6.803, 13.663]]}, "run_times": ["melt and quench of 2 cells with the learned potential PET-MAD, 64 runs (168 atoms): 2,757 to 4,748 s each on 4 vCPUs (AMD EPYC, Intel Xeon).", "r²SCAN relaxation, 128 runs (168 atoms): 110 to 756 s each on 16 vCPUs (AMD EPYC, Intel Xeon).", "HSE06 single point, 4 runs (168 atoms): 396 to 638 s each on 16 vCPUs (AMD EPYC, Intel Xeon)."]}